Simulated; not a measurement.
{"series": "Knocking atoms off a rearranged form of amorphous Si₃N₄ with NH₂ and NH, then modified (added HCl: 4 in the cell, or 3.4 per nm²), along the normal", "what_changes": "the kicked atoms", "about": "These values are gathered from the members' own records, and the series may have further members that aren't given here. A pair of members is compared in the methods that have both. The methods disagree on it if two put it in opposite orders, each by more than any stated margin, and it's otherwise too close to tell if one is within that margin. Signs are counted likewise. A percentage is null where the mean size is within the margin. Agreement between methods doesn't show that they're right.", "quantities": [{"quantity": "the least kick that takes it off, in eV", "methods_and_checks": ["Molecular dynamics in r²SCAN in VASP, on few k-points, with each threshold found to within 3%. Where surfaces are compared, each has one site, chosen for its few bonds to the host, and beside a foreign atom if any is. It needn't be the easiest site. A group's atoms all get the same velocity, and the threshold for a recoil of just one of them could be quite different. A sample was searched again in other functionals. Three thresholds in r²SCAN were checked against electron-beam damage. A threshold's largest part is the energy to free an atom, which was checked by 24 elements' cohesive energies, without zero-point or spin–orbit terms. In r²SCAN those are a mean of 0.36 eV (6%) off, and the differences between elements 0.51 eV (25%), of which 94% have the right sign. The three thresholds meet the marks that were set beforehand, and those differences miss theirs, of 20%. Neither check has a surface of this sort, so it's unchecked."], "members": [{"member": "Cl from atom 107, with 0 bonds to the rest", "note": "Its own record lists doubts.", "r²SCAN": 5.44}, {"member": "NH₃ from atom 96, with 1 bond to Si", "note": "Its own record lists doubts.", "r²SCAN": 4.18}, {"member": "SiCl(NH₂) from atom 62, with 2 bonds to N", "note": "A weaker kick tears the group apart, so this doesn't show how strongly its leading atom is held. Its own record lists doubts.", "r²SCAN": 17.3}]}, {"quantity": "the frozen removal energy, in eV", "methods_and_checks": ["In VASP, on few k-points. The energy to take the kicked atoms far away with every atom frozen, theirs and the slab's, as single points on the r²SCAN structure. The slab and the free atoms are each neutral, and each the lowest that a few starting spins led to. The other methods start from r²SCAN's electronic states, and only rVV10 has long-range dispersion. Nothing relaxes, so it's more than a desorption energy. It can't be measured."], "members": [{"member": "Cl from atom 107, with 0 bonds to the rest", "note": "Its own record lists doubts.", "r²SCAN": 5.31, "r²SCAN+rVV10": 5.39, "PBEsol": 5.34, "RPBE": 4.89, "HSE06": 5.26}, {"member": "NH₃ from atom 96, with 1 bond to Si", "note": "Its own record lists doubts.", "r²SCAN": 3.59, "r²SCAN+rVV10": 3.77, "PBEsol": 3.62, "RPBE": 2.72, "HSE06": 3.59}, {"member": "SiCl(NH₂) from atom 62, with 2 bonds to N", "note": "Its own record lists doubts.", "r²SCAN": 8.12, "r²SCAN+rVV10": 8.52, "PBEsol": 8.3, "RPBE": 6.65, "HSE06": 8.03}], "agreement": {"margin": 0.1, "all methods": {"on_each_member's_sign": {"agree": 3, "disagree": 0}, "on_each_pair's_order": {"agree": 3, "disagree": 0}}, "r²SCAN+rVV10 against r²SCAN": {"on_each_member's_sign": {"agree": 3, "disagree": 0}, "on_each_pair's_order": {"agree": 3, "disagree": 0}, "mean_difference": 0.22, "mean_absolute_difference_as_percent_of_the_mean_size": 3.9, "mean_absolute_difference_in_changes_between_members_as_percent_of_their_mean_size": 7.1}, "PBEsol against r²SCAN": {"on_each_member's_sign": {"agree": 3, "disagree": 0}, "on_each_pair's_order": {"agree": 3, "disagree": 0}, "mean_difference": 0.08, "mean_absolute_difference_as_percent_of_the_mean_size": 1.4, "mean_absolute_difference_in_changes_between_members_as_percent_of_their_mean_size": 3.3}, "RPBE against r²SCAN": {"on_each_member's_sign": {"agree": 3, "disagree": 0}, "on_each_pair's_order": {"agree": 3, "disagree": 0}, "mean_difference": -0.92, "mean_absolute_difference_as_percent_of_the_mean_size": 16.2, "mean_absolute_difference_in_changes_between_members_as_percent_of_their_mean_size": 23.2}, "HSE06 against r²SCAN": {"on_each_member's_sign": {"agree": 3, "disagree": 0}, "on_each_pair's_order": {"agree": 3, "disagree": 0}, "mean_difference": -0.0467, "mean_absolute_difference_as_percent_of_the_mean_size": 0.8, "mean_absolute_difference_in_changes_between_members_as_percent_of_their_mean_size": 2.0}}}]}